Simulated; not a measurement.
{"formula": "GaNb2F11", "space_group": "Ibam", "property": "spin–orbit splittings at the band edges", "method": {"name": "r²SCAN with spin–orbit coupling", "program": "dft", "known_error": "In our tests on 11 semiconductors with no atom heavier than tellurium, r²SCAN's split-off energies were typically 5% under the measured ones (in Carrier and Wei, arXiv:cond-mat/0403409), while its gaps are usually too narrow, and its spin splittings have had only one test against measurement (Sakano et al., arXiv:1205.3005)."}, "notes": ["The bands, and so the gap, were made self-consistent with spin–orbit coupling, with no atom moved.", "The crystal has an inversion, which with time reversal keeps every level twofold, so no band's spins are split.", "Coordinates of k are in the reciprocal axes of the conventional cell.", "The remaining notes are on the crystal's structure and ground state.", "The gap of a halide in r²SCAN is typically 25 to 35% too narrow, by our tests."], "values": {"r²SCAN_gap_without_the_coupling_eV": 3.07, "r²SCAN_gap_with_the_coupling_eV": 3.06, "valence_top_at": "zone-boundary point k = (0, 0, 1)", "conduction_bottom_at": "Γ", "valence_spin_splitting_meV": 0, "valence_spin_splitting_coefficient_α_eV_Å": 0, "conduction_spin_splitting_meV": 0, "conduction_spin_splitting_coefficient_α_eV_Å": 0}, "structure": {"cell": {"a": 7.945, "b": 10.219, "c": 11.53}, "sites": [["Ga", "4a", 0, 0, 0.25], ["Nb", "8j", 0.1113, 0.3154, 0], ["F", "4d", 0.5, 0, 0], ["F", "8j", 0.1316, 0.7095, 0], ["F", "16k", 0.1008, 0.1823, 0.1142], ["F", "16k", 0.2358, 0.402, 0.1158]], "relaxed_in": "r²SCAN", "starting_structure": "a calculated one from the Alexandria database"}, "ground_state": {"method": "r²SCAN", "program": "dft", "energy_above_hull_meV_per_atom": 69, "magnetic_order": "none"}, "notes_on_the_results": {"notes": ["Without the coupling, neither edge is a threefold level that lies clear of the other bands, so no split-off energy is given."]}, "run_times": {"this_property": ["r²SCAN+SOC single point with band energies (28 atoms, 3×3×3 k-mesh, with a search for the band edges over many further k-points): 22 s on 16 vCPUs (AMD EPYC)."]}}